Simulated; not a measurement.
{"formula": "Mg6GaO8", "space_group": "Fm-3m", "property": "optical response and colour of a metal", "method": {"name": "r²SCAN", "program": "dft", "known_error": "In our tests on 21 metals, its reflectance near 633 nm missed the measured one by 4 percentage points in the median, but by 19 to 28 in copper, TiN and AuAl₂, and in an earlier test by 38 in VN."}, "notes": ["The spectrum is that of independent particles, without local fields or spin–orbit coupling. The free electrons' damping isn't calculated, but taken as 0.1 eV. The transitions between bands are smeared by 0.1 eV, and their lifetimes, which would smooth peaks and dips, are left out.", "A reflectance is a flat surface's at normal incidence, and the colour is that of its mirror reflection in daylight. They and ε are means over polarisations. The film is free-standing and has that mean ε, and the sunlight is AM1.5G. The sphere is far smaller than the wavelength, and a value for a range is a mean over photon energy. The dip is the lowest clear local minimum from 390 to 750 nm, and its place is only rough.", "These are the figures of the magnetic order that is given, and can change much with that order. The plasma energy and colour can be far off if the moments are false.", "The lowest plasmon is taken as the first energy at which ε₁ rises through zero with an ε₂ under 2, or under 5 if that zero is sharp. The strongest peak of energy loss can lie far higher.", "The remaining notes are on the crystal's structure and ground state.", "Without a U, r²SCAN can turn an insulating oxide or halide with moments into a metal.", "r²SCAN can give a metal moments that are too large, or that the real one lacks, and can choose the wrong order."], "values": {"unscreened_plasma_energy_of_free_electrons_eV": 1.02, "lowest_plasmon_eV": 1.17, "interband_onset_eV": null, "width_of_clear_window_above_plasmon_eV": 0.0, "reflectance_percent": {"450 nm": 3, "550 nm": 2, "633 nm": 5, "650 nm": 6}, "permittivity_at_633_nm": {"ε1": 1.2, "ε2": 1.1}, "dip_in_reflectance": {"wavelength_nm": 570, "reflectance_percent": 2}, "interband_ε2": {"0.5 eV": 5.4, "0.75 eV": 3.0, "1 eV": 3.1, "1.25 eV": 1.2, "1.5 eV": 1.3, "2 eV": 0.95, "3 eV": 0.12, "5 eV": 0.01}, "colour_CIELAB": {"L*": 19, "a*": 8, "b*": -1, "C*": 8}, "sunlight_absorbed_by_an_opaque_piece_percent": 87, "daylight_through_a_10_nm_film_percent": 93, "absorption_of_a_small_sphere_in_water_um2_per_um3": {"400 to 700 nm": 5.0, "700 to 1350 nm": 12}, "mean_interband_ε2_from_800_to_2500_nm": 2.3}, "structure": {"cell": {"a": 8.4}, "sites": [["Mg", "24d", 0, 0.25, 0.25], ["Ga", "4a", 0, 0, 0], ["O", "8c", 0.25, 0.25, 0.25], ["O", "24e", 0.2342, 0, 0]], "relaxed_in": "r²SCAN", "starting_structure": "a calculated one from the Alexandria database"}, "ground_state": {"method": "r²SCAN", "program": "dft", "energy_above_hull_meV_per_atom": 106, "magnetic_order": "ferromagnetic"}, "notes_on_the_results": {"notes": ["With the transitions between bands, the lowest plasmon lies at 1.17 eV, where the mean ε₁ rises through zero and ε₂, with the free electrons' part, is 1.1.", "Up to 8 eV, the mean ε₂ of the transitions between bands has local peaks of 1.9 at 1.7 eV and 1.1 at 3.8 eV. It is already over 1 at 0.3 eV, the lowest energy that is looked at, so no onset is given. But it falls under 1 higher up. Counting only energies below 5 eV, it stays there longest from 1.98 eV, and that stretch ends at 3.75 eV. It is over 1 at the plasmon, so no clear window, in which it would stay under 1, opens there.", "Between 0.5 and 5 eV, a small sphere of it in water absorbs with its most prominent peak at 1.04 eV, where its cross-section for each volume is 25 μm² per μm³ and ε is −1.3 + 2.6i. The sphere's plasmon needs ε₁ near −3.5 and a small ε₂.", "The remaining notes are on the crystal's structure and ground state.", "The ground state's Fermi level lies about 0.3 eV below a gap of about 5.1 eV, with 1 hole between them for every 15 atoms."]}, "run_times": {"this_property": ["r²SCAN single point with independent-particle optics (15 atoms, 9×9×9 k-mesh, 51 empty bands, spin-polarised): 10 min on 4 vCPUs (AMD EPYC)."]}}